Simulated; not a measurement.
{"formula": "VRhPt", "space_group": "C2/m", "property": "magnetic ground state among collinear orders", "method": {"name": "r²SCAN", "program": "dft", "known_error": "On metals of V to Ni other than oxides and halides in our tests, it told rightly whether a magnet has a net moment or is an antiferromagnet in 82 of 96, made strong magnets' net moments 14% too large on average, and gave moments to 13 of 22 that have no magnetic order. Its competing phases and elements may have used any of our builds. Put on one zero, their energies agreed within 0.13 meV per atom in nine of ten, but about one magnetic run in fifty ended in another state."}, "notes": ["The moments are spins alone, and a site's is that within a sphere whose radius is about 0.4 of its atom's shortest bond.", "The values with spin–orbit coupling rest on a further run, with no atom moved and the spins started along c. All the others leave it out.", "Plain r²SCAN's moments in the antiferromagnetic metals that we tested were about right where the measured ones are large, but 1 to 2 μB too high where those are about 2 μB or less. Plain r²SCAN also gives moments, small or large, to many metals that have no magnetic order."], "caution": "Some of these results are doubtful; see the notes after them.", "values": {"magnetic_order": "antiferromagnetic", "kind_of_order_is_decided_in_this_method": true, "net_moment_μB_per_formula_unit": 0.0, "site_moments_μB": {"V": [0.78, -0.78]}, "with_spin_orbit": {"sizes_of_spin_moments_μB": {"V": 0.75}}, "without_it_on_the_same_k_points": {"sizes_of_spin_moments_μB": {"V": 0.77}}, "list_of_orders": [{"order": "the ground state's order (spins opposed in all of the V–V pairs at 3.62 Å, all at 3.67 Å and all at 4.28 Å)", "energy_meV_per_magnetic_atom": -5.1}, {"order": "spins opposed in all of the V–V pairs at 3.62 Å, all at 3.67 Å and none at 4.28 Å (0.6 μB on V)", "energy_meV_per_magnetic_atom": -0.1}, {"order": "no moments", "energy_meV_per_magnetic_atom": 0}, {"order": "spins opposed in none of the V–V pairs at 3.62 Å, all at 3.67 Å and none at 4.28 Å (0.6 μB on V)", "energy_meV_per_magnetic_atom": 0.6}]}, "structure": {"cell": {"a": 13.914, "b": 2.746, "c": 4.528, "beta": 102.01}, "sites": [["V", "4i", 0.1043, 0, 0.3101], ["Rh", "4i", 0.2485, 0, 0.7523], ["Pt", "4i", 0.4371, 0, 0.2164]], "relaxed_in": "r²SCAN", "starting_structure": "a calculated one from the Alexandria database"}, "ground_state": {"method": "r²SCAN", "program": "dft", "energy_above_hull_meV_per_atom": 26}, "notes_on_the_results": {"notes": ["By their coarse meshes of k-points, the list's energies can be several meV off.", "Spins are parallel out to 2.75 Å, and opposed in all of the V–V pairs at 3.59 Å and in all at 3.67 Å. The spins form alternating (100) layers, 2.8 to 4.0 Å apart. Only some starts reach its moments, and DFT often gives such a metal moments that the real one lacks, so this one's may not be real.", "This is the lowest state found from 15 collinear starts. The list's distances and energies, per V, are from rougher runs with fewer k-points, on the structure relaxed from parallel spins. With the two compared states relaxed and with the full k-points, this state lies 11.9 meV per V below the state without moments. The list leaves out further states, from +3.6 up."]}}